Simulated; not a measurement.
{"formula": "Sr2Ge2Se5", "space_group": "P2_1/c", "property": "point defect", "of": {"defect": "Sr vacancy", "site": ["Sr", "4e", 0.0142, 0.1625, 0.4685]}, "method": {"name": "r²SCAN+rVV10 supercell at one k-point, searched from several starting structures in PBEsol, corrected for its size, and set against HSE06's band edges", "program": "VASP 6.6.1, with our DFT code for the band edges and the permittivity, and pydefect 0.10.1 for the correction"}, "notes": ["Charges from +2 to −2 were calculated, in a supercell of 72 atoms whose images lie 12.1 Å apart. There, at one mean-value k-point, away from Γ, VASP relaxed 15 defect structures with PBEsol, and then, with r²SCAN+rVV10, the best at each charge that the defect held. A relaxation stops, often at its first step in the second functional, once it is predicted to gain under 4 meV more in the first or 8 meV in the second, and that gain is counted. One that runs out of steps may have up to 50 meV left. The size correction (after Kumagai and Oba) uses a static permittivity of 11.5 to 15.6 by axis. Of two sites it is on the one that is lowest at a charge of 0, by 0.08 eV in PBEsol. Its other charges were started only there, and on another site its levels may differ.", "Two or more of the vacancy's holes can bond the anions around it in many ways, and the search began from few of those. In our tests on cations' vacancies a wider one lowered some states by over 1 eV, and changed the stable charges of 25 of 38, mostly by adding a positive one low in the gap. So at the charges that hold that many holes the energy may be too high, and a stable charge or a level may be missing or wrong.", "The remaining notes are on the crystal's structure and ground state.", "The gap in r²SCAN+rVV10 is typically 20 to 30% too narrow, by our tests."], "caution": "Some of these results are doubtful; see the notes after them.", "structure": {"cell": {"a": 8.451, "b": 12.29, "c": 12.094, "beta": 130.58}, "sites": [["Sr", "4e", 0.0142, 0.1625, 0.4685], ["Sr", "4e", 0.4597, 0.6971, 0.5211], ["Ge", "4e", 0.1589, 0.0507, 0.1638], ["Ge", "4e", 0.4861, 0.0195, 0.6879], ["Se", "4e", 0.0656, 0.2056, 0.2214], ["Se", "4e", 0.0996, 0.0887, 0.9406], ["Se", "4e", 0.253, 0.5575, 0.9575], ["Se", "4e", 0.3224, 0.5079, 0.286], ["Se", "4e", 0.4776, 0.7125, 0.7928]], "relaxed_in": "r²SCAN+rVV10", "starting_structure": "a calculated one from the Materials Project"}, "values": {"host_band_gap_eV": 2.15, "stable_charges": [0, -2], "further_charges_may_be_stable": true, "transition_levels": [{"charges": "0/-2", "above_valence_band_eV": 0.45, "below_conduction_band_eV": 1.7}], "formation_energy_with_fermi_level_at_valence_band_top_eV": {"+2": 2.73, "0": 2.4, "-2": 3.29}, "formation_energy_with_fermi_level_in_mid_gap_eV": 1.15, "growth_for_these_energies": {"favours_the_defect": "most", "chemical_potentials_from_elements_at_0_K_eV": {"Sr": -4.62}, "in_equilibrium_with": ["solid Sr₂GeSe₄ from the Materials Project", "solid GeSe₂ from the Materials Project"]}, "opposite_growth": {"chemical_potentials_from_elements_at_0_K_eV": {"Sr": -4.2}, "in_equilibrium_with": ["elemental Ge", "solid SrSe from the Materials Project"], "adds_to_formation_energy_eV": 0.41}}, "ground_state": {"method": "r²SCAN+rVV10", "program": "our DFT code", "energy_above_hull_meV_per_atom": 0, "magnetic_order": "none"}, "notes_on_the_results": {"notes": ["Aligned by the mean electrostatic potential, HSE06's valence-band top lies 0.30 eV below r²SCAN+rVV10's, and its conduction-band bottom 0.21 eV above r²SCAN+rVV10's, whose gap is 1.63 eV with the supercell's settings. Unless it is said below, a deep level stays put while those edges move, so its depth changes by that edge's shift.", "The level (0/−2) is where those two charges cross, but the charge −1 may be stable between them, since its hole might trap itself in so polar a crystal, and no distortion that would trap it was calculated. The charge of 0 may not be stable at all, since the state at a charge of −1 may lie lower. It isn't clear whether one of its orbitals shifts with a band edge from r²SCAN to HSE06, which leaves its donor level (between 1.84 and 2.15 eV below the conduction-band bottom) unsettled.", "At a charge of 0, one Se atom nearby moves 1.2 Å, and then has 1 Se at 2.49 Å and 1 Ge at 2.52 Å. At a charge of −2, its 9 nearest Se (at first 3.13 to 3.59 Å away) move by up to 0.1 Å outwards and 0.2 Å inwards, and its nearest Ge (at first 3.50 Å away) moves about 0.1 Å inwards.", "These further numbers aren't settled. A state at a charge of +1 isn't counted, since a carrier is too loosely held for this method to be trusted on its energy. A state at a charge of −1 isn't counted, since a carrier might trap itself more deeply. If they are counted, then by r²SCAN+rVV10's own states, at +2, +1, 0, −1 and −2, (+1/0) lies 0.01 eV above the valence-band top, and the metastable (−1/−2) lies 0.38 eV above the valence-band top. A carrier in a wide orbital is counted from its band edge there, and moves with it from r²SCAN to HSE06. The energy of so spread a hole depends on the cell. At its one k-point, the perfect crystal's highest filled level lies 0.06 eV below the valence-band top.", "With the Fermi level less than 0.50 eV below the conduction-band bottom its energy is below zero, so it would form until it had pushed the Fermi level back.", "At a charge of +2, where it isn't stable, the last carriers may be the band's own, which only so small a cell holds near the defect. Only the nearest neighbours are listed, so longer bonds may be left out."], "on_the_method": {"known_error": "This sort of defect wasn't checked systematically, but donors' levels deeper than 0.1 eV were 0.4 eV from measured ones on average, and anion vacancies' 0.6 eV; formation energies were 0.5 eV off for Schottky and Frenkel pairs, nearly all in halides, and a like calculation of neutral oxygen vacancies was 0.8 eV off."}}, "run_times": {"this_property": ["Our DFT code, r²SCAN single point (36 atoms, 12 k-points): 48 s on 4 vCPUs (AMD EPYC).", "Our DFT code, r²SCAN single point (36 atoms, 54 k-points): 38 s on 16 vCPUs (AMD EPYC).", "Our DFT code, r²SCAN single point with band energies, 3 runs (36 atoms, 12 k-points): from 33 s (bands at 29 k-points) to 57 s (bands at 54 k-points) on 16 vCPUs (AMD EPYC), summing to 2.0 min.", "Our DFT code, HSE06 single point with band energies (36 atoms, 8 k-points, bands at 2 k-points): 6.0 min on 32 vCPUs (AMD EPYC).", "Our DFT code, r²SCAN single point with band energies (36 atoms, 24 k-points, bands at 4 k-points): 19 s on 16 vCPUs (AMD EPYC).", "Our DFT code, r²SCAN DFPT Γ-point phonons, permittivity and Born charges with their ground state (36 atoms, 24 k-points, further k-points of its own for the field's response): 7.3 min on 16 vCPUs (AMD EPYC).", "pydefect, finite-size charge corrections, 15 runs: 2 to 3 s each on 4 vCPUs (AMD EPYC), summing to 39 s.", "Its runs, timed or not, include those on the perfect crystal, and any on an element, but not those behind its hull of competing phases."]}}